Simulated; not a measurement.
{"formula": "KAg3Cl4", "space_group": "I-42m", "property": "refractive index and optical absorption", "method": {"name": "r²SCAN+rVV10 by independent particles, moved to HSE06's gap, without excitons, local fields, phonons or spin–orbit coupling", "program": "dft", "known_error": "In our tests on 54 crystals with direct gaps over 1.2 eV, it missed the refractive index measured below the gap by 3% on average, while Abbe numbers were about a quarter too high, and absorption near the edge was often only half the measured."}, "notes": ["The onsets share the error of HSE06's gap. In our tests on 80 compounds of Cu or Ag, HSE06 missed the measured gap by 0.35 eV on average, and was usually too narrow.", "The remaining notes are on the crystal's structure and ground state.", "r²SCAN+rVV10 puts Cu's and Ag's filled d levels too high, so such a compound's gap is typically 1 to 2 eV too narrow, and can close."], "values": {"refractive_index_at_long_wavelengths": 1.92, "electronic_permittivity": 3.7, "refractive_index_at_589_nm": 1.98, "refractive_index_at_589_nm_by_polarisation": {"across c": 2.03, "along c": 1.87}, "birefringence_at_long_wavelengths": 0.146, "birefringence_at_589_nm": 0.167, "abbe_number": null, "onset_of_direct_absorption_at_1_per_μm_eV": 3.31, "onset_above_band_gap_eV": 1.06, "onset_of_direct_absorption_at_10_per_μm_eV": 4.58, "direct_absorption_at_589_nm_per_μm": 0, "efficiency_of_an_ideal_solar_cell_0.5_μm_thick_by_direct_absorption_percent": 1.5}, "structure": {"cell": {"a": 7.159, "c": 7.39}, "sites": [["K", "2a", 0, 0, 0], ["Ag", "2b", 0, 0, 0.5], ["Ag", "4d", 0, 0.5, 0.25], ["Cl", "8i", 0.22, 0.22, 0.3252]], "relaxed_in": "r²SCAN+rVV10", "starting_structure": "a calculated one from the Alexandria database"}, "ground_state": {"method": "r²SCAN+rVV10", "program": "dft", "energy_above_hull_meV_per_atom": 43, "magnetic_order": "none"}, "notes_on_the_results": {"notes": ["Every transition is moved up by 0.96 eV, which makes the least direct gap 2.56 eV, as in HSE06. The band gap in HSE06 is 2.25 eV, and without phonons nothing is absorbed between the two.", "The transition across r²SCAN+rVV10's least direct gap, at Γ, is forbidden or nearly so: its Kane energy 2|p|²/m is under 0.01 eV. The first transition at that point whose mean Kane energy is 1 eV or more lies 1.10 eV higher.", "Direct absorption that is under 1 per μm, but can still matter in a thick piece, begins at the least direct gap of 2.56 eV.", "Some polarisation reaches 1 per μm at 3.19 eV, and at 3.51 eV all of them do, a spread of 0.32 eV. By axis, it is first reached at 3.51 eV across c and 3.19 eV along c.", "Up to 10 eV, the mean ε₂, smoothed by 0.1 eV, has peaks of 3.8 at 5.4 eV, 3.6 at 6.9 eV and 4.4 at 9.7 eV.", "The mean index rises by 0.0453 from 656 to 486 nm, for an Abbe number of 21.6, which doesn't count, since the crystal absorbs at or near those wavelengths.", "Sunlight (AM1.5G) offers 9.8 mA/cm² above the band gap of 2.25 eV, of which a film 500 nm thick on a mirror, with no reflection at its front, absorbs 0.9 by direct transitions. With only the radiative loss of a perfect absorber with that gap, a film's efficiency would be 1.5%. With so indirect a gap a real film also absorbs with a phonon's help, as silicon does, and could be far more efficient."]}, "run_times": {"this_property": ["HSE06 single point with band energies (8 atoms, 5×5×5 k-mesh, bands at 1 k-point): 33 s on 16 vCPUs (Intel Xeon).", "r²SCAN+rVV10 single point with independent-particle optics (8 atoms, 5×5×5 k-mesh, 83 bands, k·p interpolation between the k-points): 38 s on 4 vCPUs (Intel Xeon).", "r²SCAN+rVV10 single point with independent-particle optics (8 atoms, 5×5×5 k-mesh, 1 k-point for the optics, 15 empty bands): 46 s on 4 vCPUs (Intel Xeon).", "Together these used 14 vCPU-minutes."]}}